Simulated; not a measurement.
{"formula": "RaCoCl4", "space_group": "I4_1/amd", "property": "refractive index and optical absorption", "method": {"name": "r²SCAN+U+rVV10 by independent particles, moved to HSE06's gap, without excitons, local fields, phonons or spin–orbit coupling", "program": "dft", "known_error": "We have no test on magnets, and in our tests on 54 other crystals with direct gaps over 1.2 eV, it missed the refractive index measured below the gap by 3% on average."}, "notes": ["In a magnet one shift for all transitions is crude, and those within an ion's own shell, which colour many such crystals, are missing.", "The onsets share the error of HSE06's gap. In our tests on 44 magnetic insulators of 3d metals, HSE06 missed the measured gap, mostly an edge of absorption, by 0.7 eV on average, and was usually too wide.", "Coordinates of k are in the reciprocal axes of the conventional cell.", "The remaining notes are on the crystal's structure and ground state.", "Nearly all the compounds of Ra from which the hull is built are copies of like elements' compounds, so a missing competing phase is likelier than usual.", "In our tests on five chlorides and bromides, the gap in r²SCAN with a U was up to 1.5 eV too narrow.", "r²SCAN+U+rVV10 can choose the wrong magnetic order, or give one to a crystal that really has none."], "values": {"refractive_index_at_long_wavelengths": 1.65, "electronic_permittivity": 2.73, "refractive_index_at_589_nm": 1.67, "refractive_index_at_589_nm_by_polarisation": {"across c": 1.66, "along c": 1.69}, "birefringence_at_long_wavelengths": 0.028, "birefringence_at_589_nm": 0.031, "abbe_number": 41, "onset_of_direct_absorption_at_1_per_μm_eV": 4.81, "onset_above_band_gap_eV": 0.03, "onset_of_direct_absorption_at_10_per_μm_eV": 4.9, "direct_absorption_at_589_nm_per_μm": 0, "efficiency_of_an_ideal_solar_cell_0.5_μm_thick_by_direct_absorption_percent": 0.0}, "structure": {"origin_choice": 2, "cell": {"a": 9.776, "c": 8.314}, "sites": [["Ra", "4a", 0, 0.75, 0.125], ["Co", "4b", 0, 0.25, 0.375], ["Cl", "16h", 0, 0.069, 0.2032]], "relaxed_in": "r²SCAN+U+rVV10 (U = 2.3 eV on Co)", "starting_structure": "a guess, made by putting other elements into another crystal's structure, with its cell estimated from like compounds, by learned potentials and a fit to DFT's volumes"}, "ground_state": {"method": "r²SCAN+U+rVV10", "program": "dft", "energy_above_hull_meV_per_atom": 67, "magnetic_order": "antiferromagnetic"}, "notes_on_the_results": {"notes": ["Every transition is moved up by 1.03 eV, which makes the least direct gap 4.80 eV, as in HSE06. That is also its band gap, to within 0.02 eV.", "The transition across r²SCAN+U+rVV10's least direct gap, at the zone-boundary point k = (0.5, 0.5, 0.5), is weak: its Kane energy 2|p|²/m is 0.12 eV, as a mean over polarisations (0.02 across c and 0.32 along c). That is summed over the 2 transitions within about 0.03 eV of the lowest. No transition at that point up to 3.0 eV higher has a mean Kane energy of 1 eV. But absorption is strong just above that gap, so the transition across the least direct gap doesn't describe the edge.", "The polarisations' onsets lie close together: their spread, from where one reaches 1 per μm to where all do, is 0.04 eV.", "Up to 12 eV, the mean ε₂, smoothed by 0.1 eV, has 5 peaks, of which the lowest in energy and the most prominent are 0.54 at 4.9 eV, 0.83 at 5.7 eV, 1.2 at 7.1 eV and 4.0 at 9.6 eV."]}, "run_times": {"this_property": ["HSE06 single point with band energies (12 atoms, 3×3×3 k-mesh, bands at 6 k-points, spin-polarised): 55 s on 32 vCPUs (Intel Xeon).", "r²SCAN+U+rVV10 single point with independent-particle optics, 2 runs (12 atoms, 5×5×5 k-mesh, spin-polarised): 74 s (1 k-point for the optics, 53 empty bands) and 8.8 min (89 empty bands, k·p interpolation between the k-points) on 16 vCPUs (Intel Xeon).", "Together these used 3.2 vCPU-hours."]}}